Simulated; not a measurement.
{"formula": "CoIr3Ga4", "space_group": "I4/mmm", "property": "magnetic ground state among collinear orders", "method": {"name": "r²SCAN", "program": "dft", "known_error": "On metals of V to Ni other than oxides and halides in our tests, it told rightly whether a magnet has a net moment or is an antiferromagnet in 82 of 96, made strong magnets' net moments 14% too large on average, and gave moments to 13 of 22 that have no magnetic order. Its competing phases and elements may have used any of our builds. Put on one zero, their energies agreed within 0.13 meV per atom in nine of ten, but about one magnetic run in fifty ended in another state."}, "notes": ["The moments are spins alone, and a site's is that within a sphere whose radius is about 0.4 of its atom's shortest bond.", "A label such as Ir1 counts that element's sites, in the structure's order.", "The values with spin–orbit coupling rest on a further run, with no atom moved and the spins started along c. All the others leave it out.", "r²SCAN puts the magnetic metals Cr, Fe and Co too low in energy beside many of their compounds, so one that has been made can seem unstable, most of all where that element is among its competing phases.", "Plain r²SCAN's moments in the antiferromagnetic metals that we tested were about right where the measured ones are large, but 1 to 2 μB too high where those are about 2 μB or less. Plain r²SCAN also gives moments, small or large, to many metals that have no magnetic order."], "caution": "Some of these results are doubtful; see the notes after them.", "values": {"magnetic_order": "antiferromagnetic", "kind_of_order_is_decided_in_this_method": true, "net_moment_μB_per_formula_unit": 0.0, "site_moments_μB": {"Co": [1.34, -1.34], "Ir1": [0.05, -0.05]}, "with_spin_orbit": {"sizes_of_spin_moments_μB": {"Co": 1.33}}, "without_it_on_the_same_k_points": {"sizes_of_spin_moments_μB": {"Co": 1.33}}, "list_of_orders": [{"order": "the ground state's order (spins opposed in all of the Co–Co pairs at 4.22 Å and half at 6.73 Å)", "energy_meV_per_magnetic_atom": -42}, {"order": "spins opposed in none of the Co–Co pairs at 4.22 Å and all at 6.73 Å", "energy_meV_per_magnetic_atom": -28}, {"order": "parallel spins", "energy_meV_per_magnetic_atom": 0}, {"order": "spins opposed in half of the Co–Co pairs at 4.22 Å and half at 6.73 Å", "energy_meV_per_magnetic_atom": 110}]}, "structure": {"cell": {"a": 4.208, "c": 12.173}, "sites": [["Co", "2a", 0, 0, 0], ["Ir", "2b", 0, 0, 0.5], ["Ir", "4e", 0, 0, 0.2478], ["Ga", "8g", 0, 0.5, 0.1214]], "relaxed_in": "r²SCAN", "starting_structure": "a calculated one from the Alexandria database"}, "ground_state": {"method": "r²SCAN", "program": "dft", "energy_above_hull_meV_per_atom": 35}, "notes_on_the_results": {"notes": ["By their coarse meshes of k-points, the list's energies can be several meV off.", "Spins are opposed in all of the Co–Co pairs at 4.21 Å and in none at 5.95 Å. The spins form alternating (110) layers, 3.0 Å apart.", "This is the lowest state found from five collinear starts. The list's distances and energies, per Co, are from rougher runs with fewer k-points, on the structure relaxed from parallel spins. With the two compared states relaxed and with the full k-points, this state lies 50 meV per Co below parallel spins. The list leaves out the state without moments, which lies at +227."]}}